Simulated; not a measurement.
{"formula": "MgZnTe2", "space_group": "Pmc2_1", "property": "piezoelectric response", "method": {"name": "r²SCAN+rVV10, from the Berry phases and stresses of strained cells, the Born charges and the vibrations at Γ, at 0 K, with the response to a field in r²SCAN", "program": "dft", "known_error": "In our tests of r²SCAN on three crystals like wurtzite, d₃₃ was 2 to 20% from the measured one, and a soft crystal's coefficients, or those whose electrons' and atoms' parts largely cancel, can be much further off."}, "notes": ["The coefficients are the independent ones of one domain, in Voigt's notation, with x along a and y in the plane of a and b. e is for a held strain, and d for a free crystal. Both change sign in the inverted crystal.", "The values leave out spin–orbit coupling.", "The remaining notes are on the crystal's structure and ground state.", "The gap in r²SCAN+rVV10 is typically 20 to 30% too narrow, by our tests.", "With spin–orbit coupling a gap in r²SCAN+rVV10 is usually too narrow, so it needn't be nearer the real one than the gap without."], "caution": "Some of these results are doubtful; see the notes after them.", "values": {"largest_longitudinal_e_C_per_m2": 0.08, "largest_longitudinal_d_pC_per_N": 2.3, "largest_shear_d_pC_per_N": 5.8, "size_of_hydrostatic_d_pC_per_N": 0.6, "largest_longitudinal_g_mV_m_per_N": 29.7, "largest_thickness_coupling_k2_percent": 0.1, "largest_shear_thickness_coupling_k2_percent": 0.6, "largest_clamped_film_e31f_C_per_m2": 0.13, "largest_harvesting_figure_GPa": 0.2, "e_C_per_m2": {"e15": -0.08, "e24": -0.07, "e31": -0.07, "e32": -0.08, "e33": 0.08}, "d_pC_per_N": {"d15": -5.8, "d24": -4.6, "d31": -1.0, "d32": -1.4, "d33": 1.8}, "elastic_constants_GPa": {"C11": 69.1, "C12": 34.2, "C13": 27.0, "C22": 69.8, "C23": 29.9, "C33": 80.4, "C44": 14.9, "C55": 13.7, "C66": 15.1}}, "structure": {"cell": {"a": 4.402, "b": 7.691, "c": 7.265}, "sites": [["Mg", "2a", 0, 0.1698, 0], ["Zn", "2b", 0.5, 0.3372, 0.4986], ["Te", "2a", 0, 0.1757, 0.3836], ["Te", "2b", 0.5, 0.3449, 0.8629]], "relaxed_in": "r²SCAN+rVV10", "starting_structure": "a calculated one from the Alexandria database"}, "ground_state": {"method": "r²SCAN+rVV10", "program": "dft", "energy_above_hull_meV_per_atom": 21, "magnetic_order": "none"}, "notes_on_the_results": {"notes": ["The longitudinal e is largest in size along c, at +0.08 C/m². Of that, −0.59 comes from the electrons with the atoms held, and +0.67 from the atoms' shifts.", "A plate's most nearly longitudinal thickness vibration has a coupling k² of up to 0.1%, with the plate's normal along (x, y, z) = (0.86, 0.00, 0.52). Along it, the static permittivity with the cell held is 8.7, and the stiffness against stretching is 64 GPa. A shear thickness vibration's k² is up to 0.6%, with the normal along a. Its motion is along (x, y, z) = (0.00, 0.00, 1.00), with an e of 0.08 C/m² in size and a stiffness at zero field of 13.7 GPa. The static permittivity along that normal is 8.7.", "In a film that its substrate holds in the plane, the transverse coefficient e₃₁,f, which is the charge on its faces for a stretch in the plane, is up to 0.13 C/m² in size, with the film's normal along (x, y, z) = (0.90, 0.00, 0.43). With that normal, e₃₁,f is +0.13 C/m² for a stretch along (x, y, z) = (−0.43, 0.00, 0.90), against 0.00 for one across that. Of the +0.13, −0.52 comes from the electrons with the atoms held, and +0.65 from the atoms' shifts. The harvesting figure e₃₁,f²/ε is up to 0.20 GPa, with the normal along (x, y, z) = (0.90, 0.00, 0.43), where the film's relative permittivity is 8.7.", "In size, the largest longitudinal d is 2.3 pC/N, along (x, y, z) = (0.86, 0.00, 0.51). The largest voltage coefficient g of a plate with electrodes on its faces, which is d over the free crystal's permittivity, both along its normal, is 29.7 mV m/N, along (x, y, z) = (0.86, 0.00, 0.51). The largest shear coefficient of any cut is 5.8 pC/N in size, with the field along a, and the shear in a plane that contains the field. The hydrostatic coefficient, which is the polarisation that an equal pressure on all sides gives, is 0.6 pC/N in size. For a field along the polar axis, in whichever sense gives the larger result, the least of the three principal strain coefficients is −1.4 pC/N.", "No total e here reaches 0.1 C/m², and two programs' values can differ by 0.02 C/m², so e and the figures that follow from it are rough."]}, "run_times": {"this_property": ["r²SCAN+rVV10 finite-difference Γ-point phonons with their ground state (8 atoms, 60 k-points): 54 s on 16 vCPUs (Intel Xeon).", "r²SCAN DFPT permittivity and Born charges with their ground state (8 atoms, 60 k-points, 360-point k-mesh for the density and further k-points of its own for the field's response): 37 s on 16 vCPUs (AMD EPYC).", "r²SCAN+rVV10 single point with Berry-phase polarisation, 7 runs (8 atoms, 96 k-points): 17 to 43 s each on 4 vCPUs, summing to 3.3 min.", "Together these used 37 vCPU-minutes."]}}